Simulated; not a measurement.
{"formula": "Cs4Na3CeF12", "space_group": "Im-3m", "property": "orbital make-up of the electronic states", "method": {"name": "r²SCAN, with Löwdin's projections of the states", "program": "our DFT code", "known_error": "In our tests on 61 crystals, our DFT code and VASP agreed within 0.05 eV on a centre and 1 point on a share nine times in ten, but another choice of orbitals often changes a share by 10 to 60% of itself, and typically moves a centre by 0.1 eV, or by 0.3 for an early metal's d and 0.7 for a metal's p."}, "notes": ["Our DFT code projects the states on free atoms' orbitals, made orthogonal by Löwdin's method, and our own script averages over energy, so counts and shares are approximate.", "A shell's centre is the mean energy of the middle 80% of its filled states, over all its element's atoms, and its marks are the means around their 10% and 90% points. Its count includes its share of the bonds, so a formally empty shell has one too.", "What a shell has below the lowest energy that is counted, as in the 2s bands of N, O and F, is left out, so its count can be short.", "Energies are from the Fermi level, and states are counted down to −12 eV, or −17 for Cs 5p. A shell may have gaps between its marks, so its centre is a mean and needn't be a level. Weight in a distant band can pull a mark far out, and the centre too.", "Densities of states are of both spins, and are converged to about 5%, except beside narrow peaks and in dips. Those at the Fermi level are averaged over about 0.1 eV, so beside a steep edge they take in its tail.", "The empty d shell of Cs isn't projected on, though those of Ca, Sr and Ba are. So the other atoms' figures take in part of that weight, and can read up to about a fifth higher than they would beside one of those three.", "The rest of the states lies in shells that aren't named, such as most elements' outer s, or in no orbital, as between the atoms. Most metals' empty p shells aren't projected on, so their neighbours' counts and shares take in part of that weight.", "The d shell of Ce is wide enough to take in part of the neighbours' states, so its weight in the filled states and at the Fermi level can be too high.", "These states are calculated without spin–orbit coupling, which would split Ce 4f and Cs 5p.", "The remaining notes are on the crystal's structure and ground state.", "r²SCAN leaves the 4f electron of trivalent Ce at the Fermi level, which can make an insulator a metal. A partly filled 4f shell has several states in r²SCAN, and a calculation can end in one that is up to 0.1 eV per atom above the lowest.", "Without a U, r²SCAN can turn an insulating oxide or halide with moments into a metal.", "r²SCAN can give a metal moments that are too large, or that the real one lacks, and can choose the wrong order."], "caution": "The crystal's structure or ground state is in some doubt; see the notes after the results.", "structure": {"cell": {"a": 9.071}, "sites": [["Cs", "8c", 0.25, 0.25, 0.25], ["Na", "6b", 0, 0.5, 0.5], ["Ce", "2a", 0, 0, 0], ["F", "12d", 0.25, 0, 0.5], ["F", "12e", 0.2373, 0, 0]], "relaxed_in": "r²SCAN", "starting_structure": "a calculated one from the Alexandria database"}, "values": {"filled_shells": {"Cs 5p": {"electrons_per_atom": 5.9, "centre_eV": -5.27, "lower_mark_eV": -5.8, "upper_mark_eV": -4.1}, "Ce 5d": {"electrons_per_atom": 1.3, "centre_eV": -4.03, "lower_mark_eV": -5.8, "upper_mark_eV": -3.2}, "Ce 4f": {"electrons_per_atom": 0.8, "centre_eV": -2.82, "lower_mark_eV": -3.2, "upper_mark_eV": -2.3}, "F 2p": {"electrons_per_atom": 5.6, "centre_eV": -1.74, "lower_mark_eV": -3.7, "upper_mark_eV": -0.3}}, "states_at_the_fermi_level_per_eV_per_atom": 0.6, "mean_states_per_eV_per_atom_in_ranges_from_the_fermi_level": {"−1.5 to 0 eV": 1.17, "−0.3 to 0 eV": 1.05, "0 to 0.3 eV": 0.17, "0 to 1.5 eV": null}, "shares_at_the_fermi_level_percent": {"F 2p": 98, "the rest": 2}, "states_at_the_fermi_level_per_eV_per_atom_of_its_element": {"Ce 5d": 0.002, "Ce 4f": 0.005, "F 2p": 0.98}}, "ground_state": {"method": "r²SCAN", "program": "our DFT code", "energy_above_hull_meV_per_atom": 61, "magnetic_order": "ferromagnetic", "kind_of_order_is_decided_in_this_method": false}, "notes_on_the_results": {"notes": ["No mean is given from 0 to 1.5 eV, since so many states lie near the range's far end that the table's steps of 0.05 eV, with a slight error in the Fermi level, could change it by over a tenth.", "Within 1.5 eV of the Fermi level the density of states, per eV and atom and averaged over about 0.1 eV, is highest (2.15) at −0.45 eV. It stays above half of that from −0.97 to −0.12 eV. Unaveraged, it is under 0.002, as in a gap or a very light band, from about +0.13 to +1.48 eV.", "The remaining notes are on the crystal's structure and ground state.", "The magnetic order is undecided, since the lowest states are too close to rank with confidence.", "A distortion to a lower symmetry strains the crystal by up to 0.6% and shifts atoms by up to 0.06 Å, which is averaged out in the structure that is given.", "The ground state's Fermi level lies less than 0.1 eV below a gap of about 1.4 eV, with 1 hole between them for every 20 atoms."]}, "run_times": {"this_property": ["Our DFT code, r²SCAN single point with density of states (20 atoms, 6×6×6 k-mesh, 11×11×11 k-mesh for the density of states, spin-polarised): 2.4 min on 16 vCPUs (Intel Xeon)."]}}